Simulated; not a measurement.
{"material": "A free film of polar orthorhombic (Pca2₁) HfO2 with (111) faces, 2 layers of cations thick, at its crystal's own lattice, with 1 × (F⁻ added on the polarisation's positive face and O replaced by F on its negative one) in the cell", "series": ["A free film of polar orthorhombic (Pca2₁) HfO2 with (111) faces, at its crystal's own lattice, with 1 × (F⁻ added on the polarisation's positive face and O replaced by F on its negative one) in the cell. What changes is the thickness.", "A free film of polar orthorhombic (Pca2₁) HfO2 with (111) faces, 2 layers of cations thick, at its crystal's own lattice. What changes is what cancels the polarisation's bound charge.", "A free film of a compound in the phase polar orthorhombic (Pca2₁) with (111) faces, 2 layers of cations thick, at its crystal's own lattice, with 1 × (F⁻ added on the polarisation's positive face and O replaced by F on its negative one) in the cell. What changes is the compound."], "method": "Plane-wave PAW DFT in VASP 6.6.1, with static nuclei and a 600 eV cutoff, on a neutral periodic film of Hf8O15F2 with 14 Å of vacuum and a dipole correction. It was cut from the crystal's r²SCAN+rVV10 structure (indexed on a cell of 5.225, 5.015 and 5.038 Å at 90.0°, 90.0° and 90.0°), with a face of 7.108 × 7.242 Å at 60.8°. Energies are on a 1×2 k-mesh that is shifted off Γ. Levels are on a 2×2 one with Γ, which can miss a band's edge, and so are HSE06's energies, as differences from r²SCAN+rVV10's. One-shot HSE06 is HSE06's energy and levels on r²SCAN+rVV10's orbitals, without self-consistency. There is no vibrational energy, substrate or electrode. The learned potential PET-MAD, with an electrostatic term of ours, relaxed 768 arrangements of a face on 1 cut of the crystal, with the inside held, and then 27 whole films. It also relaxed 1 start made from the forms that like films take at another thickness or strain, in a smaller cell or in a like compound. With steps from PET-MAD, r²SCAN+rVV10 relaxed 1 structure. No larger cell was searched, and no other phase unless this film or a like one fell into it. Every atom was free, with no symmetry. The other functionals' values are single points on that structure and on its crystal's. By our own marks, a film keeps its phase if at most a twentieth of its middle layers' bonds break, as few are new, and as vectors they lie within 0.35 Å of the crystal's on average. A bond that moves by over 1.2 Å counts as broken.", "known_errors": ["We have no measured energy for this sort of ending.", "The crystals' ionisation energies in HSE06, one-shot or self-consistent, against 9 from photoemission on oxides and GaN: 7% off on average (our mark is 10%), and 3 are too large in size; the changes between them are 71% off (mark 50%), and 24 of 27 go the right way. This missed our marks.", "A search with twice the effort, from another seed, found a lower form, by over 0.02 J/m², in 3 of 34 films with an ending or moved ions that keep their phase. The largest gain was 0.09 J/m², or 8% of their mean surface energy.", "The records give the forms so found, but a film with no such start may have missed as much.", "In PBEsol, Quantum ESPRESSO's energies for each area differ from VASP's by 1.1% on average, in 82 of our bare films.", "On average over the 348 of our bare HfO2 films that had both, one-shot HSE06 differs from self-consistent HSE06 by 0.3% in the energy for each area, +0.05 eV (+0.6%) in the ionisation energy and +0.13 eV (+2.5%) in the gap.", "Another code, our DFT code, with its own PAW files, puts the polar, antipolar and tetragonal crystals' r²SCAN+rVV10 energies over the monoclinic's within 2.1 meV per cation of VASP's, and within 3.5%."], "doubts": ["Some of these results are doubtful; see the notes after them."], "thickness_at_the_crystal's_density_nm": 0.59, "r²SCAN+rVV10_phase": "Of the 31 bonds that its middle has as cut, it has broken 0, and it has made 0 new. As vectors they lie 0.16 Å from the crystal's. The coordination there is 5.8. So it keeps its phase.", "energies": {"about": "The film's energy over that of its crystal and the gases, for the area of its two faces, so it's their mean. The cell takes up 2 HF and gives off 1 H2O, as free molecules at 0 K.", "surface_energy_J_per_m2": {"r²SCAN+rVV10": 1.083, "r²SCAN": 0.855, "PBEsol": 0.822, "LDA": 1.015, "one-shot HSE06": 0.758, "HSE06": 0.754, "spread_as_percent_of_the_main_value": 30}, "the_compound's_usual_phase": "monoclinic (P2₁/c)", "the_film's_energy_over_that_phase's_crystal_and_the_gases_meV_per_cation": {"r²SCAN+rVV10": 803.8, "r²SCAN": 660.9, "PBEsol": 635.9, "LDA": 759.8, "one-shot HSE06": 603.5, "HSE06": 601.3}, "its_own_crystal's_part_of_that_meV_per_cation": {"r²SCAN+rVV10": 44.8, "r²SCAN": 61.7, "PBEsol": 60.0, "LDA": 48.6, "one-shot HSE06": 71.9, "HSE06": 72.4}, "energy_of_the_change_from_the_bare_film_eV": {"for": "each pair of charges", "r²SCAN+rVV10": -2.918, "r²SCAN": -2.847, "PBEsol": -2.591, "LDA": -2.864, "one-shot HSE06": -2.639, "HSE06": -2.636, "methods_agree_on_the_sign": "yes"}}, "r²SCAN+rVV10_stress": {"about": "The film's stress beyond its crystal's, as the mean of its two faces. It's positive where a face would shrink, and x is along the cell's first axis.", "surface_stress_N_per_m": {"xx": 3.71, "yy": 3.17, "xy": -0.09}}, "r²SCAN+rVV10_polarisation": {"the_crystal's_bound_charge_by_formal_charges": "0.91 e on each face of the cell (33 μC/cm²), positive on the bottom", "opposite_charge_of_the_moved_ions_e": 1, "cations'_mean_shift_against_the_anions_along_x_y_and_the_normal_A": {"in_the_crystal": [0.204, -0.114, -0.168], "in_the_film's_middle": [0.178, -0.066, -0.17]}, "about_that_shift": "The film's is only rough, and can be about 0.1 Å off. It's taken from the anions that are bonded to its middle cations, so it weighs them unevenly and takes in the next layers too."}, "levels_eV": {"the_top's_vacuum_over_the_bottom's": {"r²SCAN+rVV10": -0.63, "r²SCAN": -0.63, "PBEsol": -0.58, "LDA": -0.57, "HSE06": -0.68}, "about_the_edges": "Against the vacuum beside each face. The film's own edges are its last filled and first empty levels, wherever in the film they lie. The crystal's edges are those of the bulk, placed by the mean potential at the middle layers' cations, so they leave out surface states and confinement.", "the_film's_own_edges": {"r²SCAN+rVV10": {"top": {"ionisation_energy": 7.03, "electron_affinity": 2.42}, "bottom": {"ionisation_energy": 7.66, "electron_affinity": 3.05}, "gap": 4.61}, "one-shot HSE06": {"top": {"ionisation_energy": 7.78, "electron_affinity": 1.97}, "bottom": {"ionisation_energy": 8.41, "electron_affinity": 2.6}, "gap": 5.82}, "HSE06": {"top": {"ionisation_energy": 7.73, "electron_affinity": 2.04}, "bottom": {"ionisation_energy": 8.41, "electron_affinity": 2.72}, "gap": 5.69}}, "the_crystal's_edges": {"r²SCAN+rVV10": {"top": {"ionisation_energy": 7.31, "electron_affinity": 2.34}, "bottom": {"ionisation_energy": 7.95, "electron_affinity": 2.97}, "gap": 4.98}, "one-shot HSE06": {"top": {"ionisation_energy": 8.07, "electron_affinity": 1.84}, "bottom": {"ionisation_energy": 8.7, "electron_affinity": 2.47}, "gap": 6.23}, "HSE06": {"top": {"ionisation_energy": 8.04, "electron_affinity": 1.9}, "bottom": {"ionisation_energy": 8.72, "electron_affinity": 2.59}, "gap": 6.14}}, "change_in_the_crystal's_ionisation_energy_from_the_bare_film_as_the_faces'_mean": {"r²SCAN+rVV10": 0.3, "one-shot HSE06": 0.3, "HSE06": 0.33, "methods_agree_on_the_sign": "yes"}}, "r²SCAN+rVV10_structure": {"about": "Coordinations are Hoppe's effective ones, with their weighted bond lengths. An anion's charge is Bader's, with its hydrogens'. A face's anions are those down to 1.2 Å under its outer layer of cations.", "space_group_within_0.05_A": "P1", "its_cut_leaves_two_like_faces": false, "the_crystal": {"coordination": 6.8, "bond_A": 2.131, "bader_charge_e": 2.67, "anions": ["4 O on 3 cations at 2.10 Å, -1.32 e", "4 O on 4 cations at 2.17 Å, -1.34 e"]}, "layers_of_cations_from_the_top": {"coordination": [5.8, 5.7], "bond_A": [2.102, 2.105], "bader_charge_e": [2.65, 2.65]}, "spacings_between_them_A": [2.934], "their_changes_from_the_crystal's_percent": [-0.2], "each_face's_anions_and_any_foreign_ones_inside": {"top": ["1 F on 2 cations at 2.16 Å, -0.78 e", "1 O on 2 cations at 1.99 Å, -1.26 e", "4 O on 3 cations at 2.14 Å, -1.33 e", "2 O on 4 cations at 2.18 Å, -1.32 e"], "bottom": ["1 F on 1 cation at 1.92 Å, -0.71 e", "1 O on 2 cations at 1.97 Å, -1.24 e", "4 O on 3 cations at 2.15 Å, -1.32 e", "2 O on 4 cations at 2.17 Å, -1.34 e"]}, "cell_A": [[7.108, 0.0, 0.0], [3.538, 6.319, 0.0], [0.0, 0.0, 19.9]], "fractional_positions": {"F": "0.2271 0.3078 0.6473; 0.5439 0.7102 0.3527", "O": "0.7140 0.0081 0.6345; 0.2876 0.9084 0.6230; 0.7734 0.3809 0.6187; 0.1232 0.6818 0.5988; 0.6476 0.7317 0.5577; 0.4859 0.3140 0.5402; 0.1082 0.2267 0.5400; 0.9056 0.9983 0.5043; 0.3763 0.6919 0.4847; 0.9670 0.5848 0.4780; 0.4486 0.0374 0.4745; 0.7766 0.3845 0.4360; 0.3048 0.3981 0.4040; 0.7750 0.9144 0.3973; 0.1304 0.0092 0.3934", "Hf": "0.9562 0.0433 0.5986; 0.4521 0.0592 0.5840; 0.9625 0.5198 0.5817; 0.4482 0.5946 0.5813; 0.6134 0.2146 0.4442; 0.6425 0.7260 0.4412; 0.1256 0.2541 0.4390; 0.0964 0.7760 0.4314"}}, "notes_on_the_results": {"doubts": ["Its polar shift is only rough, and can be off by up to 40% of the crystal's. It's taken from its middle cations' bonded anions alone, as the film is too thin or too rearranged for their whole cages."]}, "run_times": ["a crystal's r²SCAN+rVV10 relaxation in VASP, with steps from PET-MAD, 6 runs (12 atoms): 264 to 519 s each on 8 vCPUs (AMD EPYC).", "a search of the faces with the learned potential PET-MAD, 5 runs (24 to 25 atoms): 103 to 222 s each on 16 vCPUs (AMD EPYC, Intel Xeon).", "a film's r²SCAN+rVV10 relaxation in VASP, with steps from PET-MAD (25 atoms): 288 s on 16 vCPUs (AMD EPYC).", "relaxations with the learned potential PET-MAD, 3 runs (24 to 25 atoms): 25 to 33 s each on 8 vCPUs (AMD EPYC, Intel Xeon).", "a film's single points in VASP, in r²SCAN+rVV10, r²SCAN, PBEsol and the LDA, with Bader's charges by critic2 (25 atoms): 261 s on 16 vCPUs (AMD EPYC).", "a film's one-shot HSE06 single point in VASP, after one in r²SCAN+rVV10, 2 runs (24 to 25 atoms): 228 to 422 s each on 16 vCPUs (AMD EPYC, Intel Xeon).", "a film's HSE06 single point in VASP, after one in r²SCAN+rVV10, 2 runs (24 to 25 atoms): 1,163 to 1,725 s each on 16 vCPUs (AMD EPYC, Intel Xeon).", "a crystal's single points in VASP, in r²SCAN+rVV10, r²SCAN, PBEsol and the LDA, with Bader's charges by critic2, 2 runs (12 atoms): 207 to 257 s each on 8 vCPUs (AMD EPYC).", "a crystal's one-shot HSE06 single point in VASP, after one in r²SCAN+rVV10, 3 runs (12 atoms): 124 to 188 s each on 8 vCPUs (AMD EPYC).", "a crystal's HSE06 single point in VASP, after one in r²SCAN+rVV10, 3 runs (12 atoms): 583 to 1,121 s each on 32 vCPUs (AMD EPYC).", "a crystal's r²SCAN+rVV10 relaxation in VASP, with steps from PET-MAD, 3 runs (12 to 24 atoms): 415 to 482 s each on 16 vCPUs (AMD EPYC).", "a crystal's single points in VASP, in r²SCAN+rVV10, r²SCAN, PBEsol and the LDA, with Bader's charges by critic2 (12 atoms): 176 s on 16 vCPUs (AMD EPYC).", "a film's r²SCAN+rVV10 relaxation in VASP, with steps from PET-MAD (24 atoms): 348 s on 8 vCPUs (Intel Xeon).", "a film's single points in VASP, in r²SCAN+rVV10, r²SCAN, PBEsol and the LDA, with Bader's charges by critic2 (24 atoms): 593 s on 8 vCPUs (AMD EPYC).", "a molecule's r²SCAN+rVV10 relaxation in VASP, and its single points in the other functionals, 2 runs (2 to 3 atoms): 457 to 496 s each on 16 vCPUs (AMD EPYC)."]}